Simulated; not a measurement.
{"what": "The least recoil energy that knocks H off a surface, as in sputtering and in the ion step of plasma atomic layer etching", "surface": "Si(100)-(2×1), with one NH₂ and one H on each dimer, and every NH₂ on the same side of the row", "kick": "It's given to the H atom, along the outward normal.", "series": "Other records change the material, its ending, the modifier, its coverage, the kicked atoms or the angle.", "method": "Born–Oppenheimer molecular dynamics in plane-wave PAW DFT, with r²SCAN in VASP, a cutoff of 400 eV and no dipole correction. It has a shifted 2×2 mesh, Gaussian smearing of 0.08 eV, whose free energy it follows, and the PAW files H, N and Si.", "search": "The kicked atoms are given one common velocity, and the rest start still, at 0 K. Velocity Verlet moves them on VASP's forces, with no thermostat and a time step that keeps each move under about 0.1 Å. As bonds stretch, the electrons are solved again from spin-polarised starts, and a lower state is taken. A trial near the threshold then goes back to about where that state became the lower. The energy that it still gains is added to the outward motion of the kicked atoms and their ligands. A trial ends once the leading atom has turned back, or has come clear, with whatever it carries, by 2.5 Å more than the covalent radii's sum and at least 4 Å, or by 0.8 Å less once it's over the whole slab and pulled by under 0.2 eV/Å. One that does neither in 1.6 ps or 700 steps, or that nears the slab's next image, counts as not leaving. One that is clear counts as leaving if it has energy to spare. That is its kinetic energy along the normal, less the binding that remains and the numerical drift of the total energy, of which a hot molecule, or one with atoms that weren't kicked, is charged only its rise's share. The binding comes from the slab and the fragment calculated apart, each neutral and as it stands. Kicks are tried until one that takes it off and one that doesn't lie within 6%. That assumes that a stronger kick never does less, which can fail where the atom runs into others or can take them with it. Where that seemed likely, a weaker kick was tried too.", "limits": "This is one site and one direction, and counts only the first flight. What leaves is taken to be neutral, and the electrons stay in their lowest state that was found. Their total spin is free to change, which a real flight may be too quick for, and would then cost more. There are no vibrations, which would spread the threshold, and no spin–orbit coupling, which would lower it for a heavy open-shell atom. It isn't the ion energy at which sputtering begins, since an ion passes on only part of its energy, and that has to be turned outwards.", "check_against_measurements": "Three thresholds in r²SCAN were checked against electron-beam damage. A threshold's largest part is the energy to free an atom, which was checked by 24 elements' cohesive energies, without zero-point or spin–orbit terms. In r²SCAN those are a mean of 0.36 eV (6%) off, and the differences between elements 0.51 eV (25%), of which 94% have the right sign. The three thresholds meet the marks that were set beforehand, but those differences miss theirs, of 20%, so a comparison between elemental solids is rough. Its bonds to other elements weren't checked.", "slab": "H₂₈N₄Si₅₆, over 118 Å². The slab was cut from the bulk crystal, with 7 atomic layers and an H-capped back. The lowest 2 layers and their H are held. The top's arrangement is the lowest in DFT of several that annealing with the learned potential PET-MAD-S proposed. Its lattice is r²SCAN+rVV10's, from our DFT code. Its free atoms were relaxed in r²SCAN in VASP, to a largest force of 0.03 eV/Å.", "threshold_in_r²SCAN": {"eV": 3.59, "between_eV": [3.492, 3.684], "found": "as the middle of those two kicks, to within 2.7%", "the_H_leaves_just_above_it_as": "H", "ratio_to_the_frozen_removal_energy": 1.03}, "the_kicked_atoms": {"about": "In r²SCAN, before the kick. Bonds are judged by distance, up to 1.25 times the covalent radii's sum, but none is counted between a compound's cations, and only one for an H on a non-metal. Bader's charges scatter by about 0.1 e between like atoms, and divide a bond between the host's own atoms unreliably.", "kicked_mass_Da": 1.0, "depth_of_the_H_under_the_highest_atom_Å": 0.89, "bonds_to_the_rest_Å": {"H–Si": [1.5]}, "Bader_charges_e": {"the_kicked_H": -0.62, "mean_of_the_atoms_that_hold_it": {"Si": 0.56}}, "the_slab's_gap_on_these_k_points_eV": 1.55}, "frozen_removal_energy": {"about": "The energy to take the kicked atoms far away with every atom frozen, theirs and the slab's, as single points on the r²SCAN structure. The slab and the free atoms are each neutral, and each the lowest that a few starting spins led to. The other methods start from r²SCAN's electronic states, and only rVV10 has long-range dispersion. Nothing relaxes, so it's more than a desorption energy.", "eV": {"r²SCAN": 3.49, "r²SCAN+rVV10": 3.5, "PBEsol": 3.49, "RPBE": 3.34, "HSE06": 3.48}, "the_methods": "agree that it costs energy", "spread_eV": 0.17, "spread_%_of_r²SCAN's": 4.7, "moments_in_r²SCAN_μB": {"free H": 1, "the slab that is left": 1.0}}, "trials_in_r²SCAN": [{"kick_eV": 3.492, "outcome": "the H turned back", "after_fs": 46, "steps_calculated": 47, "highest_rise_Å": 2.37, "gained_by_changes_of_spin_state_eV": 0.04, "drift_of_the_total_energy_%_of_the_kick": 0.0}, {"kick_eV": 3.684, "outcome": "H leaves", "after_fs": 21, "steps_calculated": 34, "highest_rise_Å": 2.47, "kinetic_energy_along_the_normal_eV": 0.19, "binding_that_remains_eV": 0.09, "spare_eV": 0.09, "gained_by_changes_of_spin_state_eV": 0.01, "drift_of_the_total_energy_%_of_the_kick": 0.1}, {"kick_eV": 5.189, "outcome": "H leaves", "after_fs": 11, "steps_calculated": 31, "highest_rise_Å": 2.4, "kinetic_energy_along_the_normal_eV": 1.74, "binding_that_remains_eV": 0.1, "spare_eV": 1.64, "gained_by_changes_of_spin_state_eV": 0.02, "drift_of_the_total_energy_%_of_the_kick": 0.1}], "the_slowest_flight_that_left": {"about": "In r²SCAN, after the kick of 3.684 eV. The rise, the kinetic energy and the pull are along the normal, for the centre of mass of the kicked atoms with any ligands that hung on them, less any that have broken away. Their moment is that within the PAW spheres, which hold only part of it.", "columns": ["fs", "rise_Å", "kinetic_energy_eV", "the_cell's_potential_energy_eV", "pull_back_eV_per_Å", "moment_μB"], "rows": [[2.14, 0.53, 2.63, 1.05, 2.77, 0.0], [4.89, 1.06, 1.28, 2.37, 2.27, 0.0], [8.94, 1.57, 0.58, 3.04, 0.84, 0.31], [14.64, 2.07, 0.29, 3.32, 0.37, 0.35]], "hardest_pull_eV_per_Å": 2.77, "at_a_rise_of_Å": 0.53, "as_H_comes_clear": {"angle_from_the_normal_deg": 25, "kinetic_energy_of_its_sideways_motion_eV": 0.04, "kinetic_energy_of_the_slab_eV": 0.03, "largest_move_of_an_atom_of_the_slab_Å": 0.08}}, "least_energy_of_a_particle_that_could_give_the_kick": {"about": "By the kinematics of one elastic head-on collision, from the r²SCAN threshold. They hold only for one direct hit from behind the atom, as by an electron that has crossed a thin foil, and aren't thresholds for a plasma's ions.", "an_ion_eV": {"He": 5.58, "Ne": 19.8, "Ar": 37.4, "Kr": 76.4, "Xe": 119.0}, "an_electron_keV": 1.65}, "tests_of_the_method": {"The frozen removal energy in r²SCAN on a Γ-centred 3×3 mesh": {"eV": 3.49, "difference_eV": 0.0, "difference_%": 0.0}}, "structure": {"about": "In Å, with atoms counted from 0.", "cell": [[10.872, 0.0, 0.0], [0.0, 10.872, 0.0], [0.0, 0.0, 25.2]], "symbols": ["Si", "Si", "Si", "Si", "Si", "Si", "Si", "Si", "Si", "Si", "Si", "Si", "Si", "Si", "Si", "Si", "Si", "Si", "Si", "Si", "Si", "Si", "Si", "Si", "Si", "Si", "Si", "Si", "Si", "Si", "Si", "Si", "Si", "Si", "Si", "Si", "Si", "Si", "Si", "Si", "Si", "Si", "Si", "Si", "Si", "Si", "Si", "Si", "Si", "Si", "Si", "Si", "Si", "Si", "Si", "Si", "H", "H", "H", "H", "H", "H", "H", "H", "H", "H", "H", "H", "H", "H", "H", "H", "N", "H", "H", "N", "H", "H", "H", "H", "H", "H", "N", "H", "H", "N", "H", "H"], "positions": [[5.436, 5.436, 2.928], [8.154, 8.154, 2.928], [5.436, 0.0, 2.928], [8.154, 2.718, 2.928], [0.0, 5.436, 2.928], [2.718, 8.154, 2.928], [0.0, 0.0, 2.928], [2.718, 2.718, 2.928], [9.513, 6.795, 4.287], [1.359, 9.513, 4.287], [9.513, 1.359, 4.287], [1.359, 4.077, 4.287], [4.077, 6.795, 4.287], [6.795, 9.513, 4.287], [4.077, 1.359, 4.287], [6.795, 4.077, 4.287], [8.176, 5.413, 5.643], [0.022, 8.131, 5.643], [8.131, 0.023, 5.643], [10.849, 2.74, 5.643], [2.696, 5.459, 5.644], [5.413, 8.176, 5.643], [2.74, 10.849, 5.643], [5.458, 2.696, 5.643], [1.358, 6.795, 7.082], [4.076, 9.512, 7.082], [1.36, 1.359, 6.919], [4.077, 4.077, 6.92], [6.795, 6.795, 6.92], [9.513, 9.512, 6.919], [6.794, 1.359, 7.082], [9.512, 4.077, 7.082], [0.006, 5.429, 8.481], [2.724, 8.147, 8.481], [0.004, 10.868, 8.237], [2.722, 2.715, 8.238], [5.439, 5.433, 8.237], [8.157, 8.151, 8.238], [5.441, 10.864, 8.481], [8.159, 2.711, 8.481], [4.17, 6.729, 9.728], [6.888, 9.447, 9.728], [4.007, 1.428, 9.724], [6.725, 4.145, 9.725], [9.443, 6.863, 9.725], [1.289, 9.581, 9.725], [9.606, 1.293, 9.727], [1.452, 4.011, 9.728], [3.241, 4.953, 10.969], [5.959, 7.672, 10.969], [2.209, 0.505, 10.937], [4.927, 3.223, 10.938], [7.645, 5.941, 10.937], [10.362, 8.66, 10.938], [8.677, 10.39, 10.969], [0.524, 2.235, 10.969], [4.63, 4.63, 2.006], [6.242, 6.242, 2.006], [7.348, 7.348, 2.006], [8.959, 8.959, 2.006], [4.632, 10.068, 2.0], [6.239, 0.804, 2.0], [7.35, 1.914, 2.0], [8.957, 3.522, 2.0], [0.804, 6.239, 2.0], [10.068, 4.632, 2.0], [3.522, 8.957, 2.0], [1.914, 7.35, 2.0], [0.806, 0.806, 2.006], [10.066, 10.066, 2.006], [1.912, 1.912, 2.006], [3.524, 3.524, 2.006], [2.931, 5.445, 12.612], [2.521, 4.74, 13.219], [2.427, 6.318, 12.734], [5.651, 8.163, 12.612], [5.144, 9.035, 12.735], [5.244, 7.457, 13.22], [2.589, 0.128, 12.335], [5.307, 2.845, 12.335], [8.024, 5.564, 12.335], [10.741, 8.282, 12.335], [8.369, 0.014, 12.611], [7.96, 10.183, 13.221], [7.866, 0.888, 12.73], [0.216, 2.725, 12.612], [10.679, 2.018, 13.218], [10.578, 3.595, 12.735]], "held_atoms": [0, 1, 2, 3, 4, 5, 6, 7, 8, 9, 10, 11, 12, 13, 14, 15, 56, 57, 58, 59, 60, 61, 62, 63, 64, 65, 66, 67, 68, 69, 70, 71], "kicked_atoms": [78], "direction_of_the_kick": [0, 0, 1], "moves_of_over_0.2_Å_by_the_end_of_the_trial_at_3.684_eV": {"H 78": [-0.35, 0.34, 2.47]}}, "run_times": ["r²SCAN relaxation in VASP (88 atoms): 232 s on 32 vCPUs (AMD EPYC).", "single point in VASP (r²SCAN), 6 runs (87 to 88 atoms): 109 to 321 s each on 32 vCPUs (AMD EPYC, Intel Xeon).", "single points of a free atom or molecule in VASP, in several spin states (r²SCAN) (1 atoms): 19 s on 16 vCPUs (Intel Xeon).", "a leg of a r²SCAN trajectory in VASP, 3 runs (88 atoms): 1,584 to 3,629 s each on 32 vCPUs (AMD EPYC, Intel Xeon).", "single points in VASP (r²SCAN, r²SCAN+rVV10, PBEsol, RPBE), 2 runs (87 to 88 atoms): 151 to 277 s each on 32 vCPUs (AMD EPYC).", "single points of a free atom or molecule in VASP, in several spin states (r²SCAN, r²SCAN+rVV10, PBEsol, RPBE) (1 atoms): 44 s on 16 vCPUs (Intel Xeon).", "r²SCAN single point in VASP, with Bader's charges by critic2 (88 atoms): 78 s on 32 vCPUs (AMD EPYC).", "single points in VASP (r²SCAN, HSE06), 2 runs (87 to 88 atoms): 1,052 to 1,142 s each on 32 vCPUs (AMD EPYC).", "single points of a free atom or molecule in VASP, in several spin states (r²SCAN, HSE06) (1 atoms): 64 s on 16 vCPUs (AMD EPYC)."]}